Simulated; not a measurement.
{"step": "CCCCC* → CCCC* + C*", "face": "CoAl(110)", "about": "Part of a survey of atoms and small clusters of C, B, Si and P, some with N or O, which a precursor or co-reactant might leave in the thermal atomic layer deposition of CoAl on itself. The slab was cut from the crystal at rev-vdW-DF2's lattice (a = 2.839 Å), and is 6.2 Å thick, with its lowest 50% of atoms held and Al and Co outermost. It's the face that NiAl and RhAl have lowest in rev-vdW-DF2, and its surface energy is 5% above that of CoAl's own lowest, (210), at the middle of the film's range of chemical potentials. In rev-vdW-DF2's tests of this slab with Cl, CO and an adatom, a finer k-mesh than the energies' moved an energy of adsorption by up to 0.02 eV (0.8%), a wider cell (where the site was the same) by 0.006 eV (0.3%), and more held layers by 0.04 eV (1.9%), where the percentages are of those energies' mean size. The clean slab has no moment in rev-vdW-DF2, but r²SCAN+rVV10 has a magnetic state that is 41 meV an atom lower, which isn't used.", "method": "Plane-wave PAW DFT in our DFT code. rev-vdW-DF2 made the structures and vibrations, from starts that learned potentials proposed, and r²SCAN+rVV10, optB88-vdW and RPBE are single points on those structures. optB88-vdW is close kin to rev-vdW-DF2, so their agreement shows little, and RPBE has no dispersion, so it binds large fragments too weakly. A star marks what is adsorbed. Each fragment is alone in its cell on a clean face, where a film that grows is crowded and rough. Energies are electronic, with no zero-point energy unless they say so. The slab is Al32Co32, with its lowest 32 atoms held, in a cell of 0.91 nm² by 22.5 Å, with a dipole correction. Its k-mesh is 2×2 shifted for structures and 3×3 shifted for energies, which are extrapolated from a Gaussian smearing of 0.2 eV. Each energy had a search for lower electronic states. rev-vdW-DF2's also tested for a magnet, and the other methods have spin only where it found one. Wavenumbers are with the slab held still, so by the reduced mass the stretch of a bond to one of its atoms is too low, by up to about half where that atom is much the lighter. Reactants and products are each at their lowest found, and apart, from runs that aren't among those timed here. Atoms count as bonded within 1.22 times the sum of their covalent radii plus 0.1 Å, and hollows of different stacking aren't told apart.", "search": "The learned potential PET-MAD began 18 scans and 40 guesses with the bonds half made, and refined the lowest, which it also tried at 24 other places. Another learned potential climbed from 32 copies of the lowest tops. DFT tried 3 of the lowest paths, and a lower one may exist. Moves between sites and conformers are taken to be faster than the step. One calculator jumped between all these structures, which is the likely cause of any warning on its trajectory's energy.", "known_errors": ["Against 15 barriers of small molecules on Ru, Rh, Ir and NiAl, derived from measurements (three are those of functionals that match molecular beams, one of them RPBE), the mean absolute error was 0.41 eV (46% of the mean size) in rev-vdW-DF2, 0.50 (55%) in r²SCAN+rVV10, 0.35 (39%) in optB88-vdW and 0.16 (18%) in RPBE. On average rev-vdW-DF2 put the 7 from the gas 0.56 eV (77%) too low, the 5 splittings on the surface 0.29 eV (31%) too low and the 3 recombinations 0.28 eV (22%) too high. In rev-vdW-DF2, 29 differences between them of over 0.2 eV (0.87 on average) were 58% off, and 86% had the right sign. So rev-vdW-DF2 missed our pass mark (0.2 eV and 25%, with differences under 50% off and 85% right in sign). RPBE met it. Trends between faces are barely tested. No measured case had a halogen, a precursor or a large ligand, or was on Mo or a silicide.", "No measured case had B, Si, P, a bare cluster or a C–C scission, and the error in an energy of formation grows with each atom.", "A random 162 steps were searched again on PET-MAD alone, about three times as hard and from another seed. In rev-vdW-DF2 its top was over 0.1 eV lower (about 14% of a typical barrier) in 24, and that much higher in 11. Only 10 of the lower ones were converged saddles that lead to the products, and those were at most 0.5 eV lower.", "As a test of the program alone, VASP made r²SCAN+rVV10 single points on the same structures for 1099 steps of smaller fragments without spin. Its barriers differed from our DFT code's by a mean 0.004 eV (0.6% of their mean size), and by at most 0.03."], "outcome": "The top is a saddle that was converged on DFT's forces, with a negative curvature along its mode. DFT relaxations from its two sides gave the structures before and after it. Those could stop at 0.05 eV/Å, so either may be a shelf and no true minimum.", "top_above_the_reactants_eV": {"rev-vdW-DF2": 1.44, "r²SCAN+rVV10": 1.38, "optB88-vdW": 1.47, "RPBE": 1.51, "range": "0.13 eV, 9% of their mean size (0.09 eV without RPBE)"}, "reaction_energy_eV": {"rev-vdW-DF2": -0.36, "r²SCAN+rVV10": -0.61, "optB88-vdW": -0.29, "RPBE": -0.23, "range": "0.38 eV, 102% of their mean size (0.32 eV without RPBE)", "signs": "agree"}, "rates": {"about": "By transition-state theory, at kT/h over the highest in free energy of the top and the two sides, with no tunnelling, diffusion or count of equivalent paths. Where two fragments meet, a constant is per site, and is to be multiplied by both coverages. The adsorbate's atoms vibrate harmonically on a rigid slab, with imaginary modes and those under 50 cm⁻¹ raised to that, which understates the entropy of what is loosely bound.", "°C": [200, 300, 400], "forward": {"rev-vdW-DF2_zero_point_change_to_the_top_eV": -0.04, "rev-vdW-DF2_prefactor_over_the_top_at_300_°C_per_s": "8.1e+12", "log10_rate_constant_per_s": {"rev-vdW-DF2": [-2.1, 0.5, 2.4], "r²SCAN+rVV10": [-1.5, 1.1, 2.9], "optB88-vdW": [-2.4, 0.3, 2.2], "RPBE": [-2.9, -0.1, 1.9], "range": [1.4, 1.2, 1.0], "range_without_RPBE": [0.9, 0.8, 0.7]}}, "backward": {"rev-vdW-DF2_zero_point_change_to_the_top_eV": -0.04, "rev-vdW-DF2_prefactor_over_the_top_at_300_°C_per_s": "1.7e+13", "log10_rate_constant_per_s": {"rev-vdW-DF2": [-5.6, -2.2, 0.1], "r²SCAN+rVV10": [-7.6, -3.9, -1.3], "optB88-vdW": [-5.2, -1.9, 0.4], "RPBE": [-5.0, -1.8, 0.5], "range": [2.6, 2.1, 1.8], "range_without_RPBE": [2.4, 2.0, 1.7]}}}, "in_rev-vdW-DF2": {"apart": {"CCCCC*": "C to 1 Al and 2 Co (×3); C to 1 Co (×2)", "C*": "C to 3 Al and 2 Co", "CCCC*": "C to 1 Al and 2 Co (×2); C to 2 Al and 1 Co (×2)"}, "along_the_path": {"before": {"eV_against_the_top_on_the_structures_mesh": -1.0, "parting_C1–C2_Å": 1.34, "bonded": "C to 1 Al and 2 Co (×3); C to 1 Al and 1 Co; C to 1 Al"}, "top": {"eV_against_the_top_on_the_structures_mesh": 0.0, "parting_C1–C2_Å": 1.91, "bonded": "C to 3 Al and 2 Co; C to 2 Al and 1 Co; C to 1 Al; C to 1 Al and 2 Co (×2)"}, "after": {"eV_against_the_top_on_the_structures_mesh": -1.33, "parting_C1–C2_Å": 3.32, "bonded": "C to 3 Al and 2 Co; C to 1 Al and 2 Co (×2); C to 1 Al and 1 Co; C to 2 Al and 1 Co"}}, "at_the_top": {"bonds_to_the_slab_Å": {"C1–Co(s)": [1.75, 1.8], "C1–Al(s)": [2.06, 2.11, 2.55], "C2–Co(s)": [1.85], "C2–Al(s)": [2.27, 2.42], "C3–Al(s)": [2.23], "C4–Co(s)": [2.03, 2.24], "C4–Al(s)": [2.22], "C5–Al(s)": [1.93], "C5–Co(s)": [2.03, 2.08]}, "own_bonds_Å": {"C1–C2": 1.91, "C2–C3": 1.3, "C3–C4": 1.37, "C4–C5": 1.34}, "bader_charge_e": -3.3, "bader_charges_e": {"C1": -1.33, "C2": -0.43, "C3": -0.3, "C4": -0.48, "C5": -0.76}, "work_function_eV": {"clean": 5.0, "with_it": 5.16}, "d_band_centre_of_the_bonded_atoms_when_clean_eV": -0.72, "largest_move_of_a_slab_atom_Å": 0.41, "wavenumbers_cm-1": "364i 186 218 294 325 359 378 429 458 472 547 788 938 1556 1717", "structure_Å": "C1 0.00 0.00 0.47; C2 -1.61 -0.39 1.42; C3 -2.34 0.61 1.80; C4 -3.01 1.75 1.41; C5 -3.92 2.72 1.29; Al(s) -0.05 0.00 -2.09; Al(s) 1.63 -1.17 -0.01; Al(s) -1.61 1.18 -0.23; Co(s) -0.97 -1.45 0.04; Co(s) 0.87 1.40 -0.12; Al(s) -3.40 -1.12 -0.04; Co(s) -2.58 3.34 -0.11; Co(s) -4.16 1.28 -0.19; Al(s) -5.19 3.60 0.14"}}, "run_times": ["a search for a fragment's poses with the learned potential PET-MAD (69 atoms): 528 s on 16 vCPUs (AMD EPYC).", "a search for a step's saddles with the learned potential PET-MAD (69 atoms): 487 s on 16 vCPUs (AMD EPYC).", "rev-vdW-DF2 search for a saddle and its ends in our DFT code, with the learned potential PET-MAD choosing the steps, 2 runs (69 atoms): 319 to 432 s each on 16 vCPUs (AMD EPYC).", "rev-vdW-DF2 relaxation of a slab in our DFT code (64 atoms): 17 s on 16 vCPUs (AMD EPYC).", "rev-vdW-DF2 single point on a slab in our DFT code, with a search for lower electronic states, 3 runs (64 to 69 atoms): 11 to 278 s each on 16 vCPUs (AMD EPYC).", "r²SCAN+rVV10 single point on a slab in our DFT code, with a search for lower electronic states, 2 runs (64 to 69 atoms): 62 to 150 s each on 16 vCPUs (AMD EPYC, Intel Xeon).", "optB88-vdW single point on a slab in our DFT code, with a search for lower electronic states, 2 runs (64 to 69 atoms): 23 to 41 s each on 16 vCPUs (AMD EPYC).", "RPBE single point on a slab in our DFT code, with a search for lower electronic states, 2 runs (64 to 69 atoms): 15 to 28 s each on 16 vCPUs (AMD EPYC).", "searches for saddles and their ends with a learned potential, and not DFT (69 atoms): 19 s on one shared H100.", "rev-vdW-DF2 force constants of an adsorbate by finite differences in our DFT code (69 atoms): 498 s on 16 vCPUs (Intel Xeon)."]}